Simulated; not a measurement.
{"series": "A molecule breaks one of a surface atom's bonds (the etchant: H₂O; the surface: Si(100)-(2×1), with one H on each dimer atom; the site: 1; the bond: to *Si (a back bond); the atom's end groups: H; the atom's bonds to the solid: 3)", "what_changes": "the proton's relay", "about": "These values are gathered from the members' own records, and the series may have further members that aren't given here. A pair of members is compared in the methods that have both. The methods disagree on it if two put it in opposite orders, each by more than any stated margin, and it's otherwise too close to tell if one is within that margin. Signs are counted likewise. A percentage is null where the mean size is within the margin. Agreement between methods doesn't show that they're right.", "quantities": [{"quantity": "the barrier from the lowest earlier minimum on the surface to the saddle, in eV", "methods_and_checks": ["Plane-wave PAW DFT on slabs in the DFT code, with no zero-point terms. A learned potential proposed the structures, r²SCAN+rVV10 converged them, and any other method is a single point on those. Where 17 saddles from the same search were set against experiments, mostly for small molecules on silicon and metals, r²SCAN+rVV10's energy from the gas was off by 0.38 eV on average (70% of their mean size), and too low in 16. Against seven measured activation energies of eliminations from silanes, halodisilanes and germanes in the gas, r²SCAN+rVV10 with zero-point terms was off by 0.18 eV on average (8%), and missed our mark on the changes between like reactions (0.28 eV off, or about 100% of their mean size). On those molecules ωB97M-V (7%) and CCSD(T) (5%) met our marks. The highest step of one atom's removal didn't predict the measured activation energies of eight whole etches of Si and SiO₂, and missed our mark. Three of those, all by halogens or their atoms, had a stage for which no path to a stable product was found, and the other five were off by 0.8 eV on average (about 80%). RPBE has no dispersion term, so can put a state that dispersion binds, as it does a large adsorbed molecule, far too high. The methods' agreement is therefore also counted without it. A value “on a cluster” is a hybrid's on the slab, corrected to the named method on a cluster that is cut from it, and so isn't independent of that hybrid's."], "members": [{"member": "H₂O", "note": "Its own record lists a doubt.", "r²SCAN+rVV10": 1.62, "CCSD(T) on a cluster": 2.02, "HSE06-D3(BJ)": 1.69, "rev-vdW-DF2": 1.54, "RPBE": 1.72, "ωB97M-V": 1.91}, {"member": "none", "note": "Its own record lists a doubt.", "r²SCAN+rVV10": 1.57, "CCSD(T) on a cluster": 1.81, "HSE06-D3(BJ)": 1.59, "rev-vdW-DF2": 1.5, "RPBE": 1.6, "ωB97M-V": 1.72}], "agreement": {"margin": 0.03, "all methods but CCSD(T) on a cluster and RPBE": {"on_each_member's_sign": {"agree": 2, "disagree": 0}, "on_each_pair's_order": {"agree": 1, "disagree": 0}}, "all methods": {"on_each_member's_sign": {"agree": 2, "disagree": 0}, "on_each_pair's_order": {"agree": 1, "disagree": 0}}, "HSE06-D3(BJ) against r²SCAN+rVV10": {"on_each_member's_sign": {"agree": 2, "disagree": 0}, "on_each_pair's_order": {"agree": 1, "disagree": 0}, "mean_difference": 0.045, "mean_absolute_difference_as_percent_of_the_mean_size": 2.8, "mean_absolute_difference_in_changes_between_members_as_percent_of_their_mean_size": 100.0}, "rev-vdW-DF2 against r²SCAN+rVV10": {"on_each_member's_sign": {"agree": 2, "disagree": 0}, "on_each_pair's_order": {"agree": 1, "disagree": 0}, "mean_difference": -0.075, "mean_absolute_difference_as_percent_of_the_mean_size": 4.7, "mean_absolute_difference_in_changes_between_members_as_percent_of_their_mean_size": 20.0}, "ωB97M-V against r²SCAN+rVV10": {"on_each_member's_sign": {"agree": 2, "disagree": 0}, "on_each_pair's_order": {"agree": 1, "disagree": 0}, "mean_difference": 0.22, "mean_absolute_difference_as_percent_of_the_mean_size": 13.8, "mean_absolute_difference_in_changes_between_members_as_percent_of_their_mean_size": 280.0}, "CCSD(T) on a cluster against r²SCAN+rVV10": {"on_each_member's_sign": {"agree": 2, "disagree": 0}, "on_each_pair's_order": {"agree": 1, "disagree": 0}, "mean_difference": 0.32, "mean_absolute_difference_as_percent_of_the_mean_size": 20.1, "mean_absolute_difference_in_changes_between_members_as_percent_of_their_mean_size": 320.0}, "RPBE against r²SCAN+rVV10": {"on_each_member's_sign": {"agree": 2, "disagree": 0}, "on_each_pair's_order": {"agree": 1, "disagree": 0}, "mean_difference": 0.065, "mean_absolute_difference_as_percent_of_the_mean_size": 4.1, "mean_absolute_difference_in_changes_between_members_as_percent_of_their_mean_size": 140.0}}}, {"quantity": "the largest rise on the whole way from the reactants to the products, any desorption included, in eV", "methods_and_checks": ["Plane-wave PAW DFT on slabs in the DFT code, with no zero-point terms. A learned potential proposed the structures, r²SCAN+rVV10 converged them, and any other method is a single point on those. Where 17 saddles from the same search were set against experiments, mostly for small molecules on silicon and metals, r²SCAN+rVV10's energy from the gas was off by 0.38 eV on average (70% of their mean size), and too low in 16. Against seven measured activation energies of eliminations from silanes, halodisilanes and germanes in the gas, r²SCAN+rVV10 with zero-point terms was off by 0.18 eV on average (8%), and missed our mark on the changes between like reactions (0.28 eV off, or about 100% of their mean size). On those molecules ωB97M-V (7%) and CCSD(T) (5%) met our marks. The highest step of one atom's removal didn't predict the measured activation energies of eight whole etches of Si and SiO₂, and missed our mark. Three of those, all by halogens or their atoms, had a stage for which no path to a stable product was found, and the other five were off by 0.8 eV on average (about 80%). RPBE has no dispersion term, so can put a state that dispersion binds, as it does a large adsorbed molecule, far too high. The methods' agreement is therefore also counted without it. A value “on a cluster” is a hybrid's on the slab, corrected to the named method on a cluster that is cut from it, and so isn't independent of that hybrid's."], "members": [{"member": "H₂O", "note": "Its own record lists a doubt.", "r²SCAN+rVV10": 1.62, "CCSD(T) on a cluster": 2.02, "HSE06-D3(BJ)": 1.69, "rev-vdW-DF2": 1.54, "RPBE": 1.85, "ωB97M-V": 1.91}, {"member": "none", "note": "Its own record lists a doubt.", "r²SCAN+rVV10": 1.57, "CCSD(T) on a cluster": 1.81, "HSE06-D3(BJ)": 1.59, "rev-vdW-DF2": 1.5, "RPBE": 1.71, "ωB97M-V": 1.72}], "agreement": {"margin": 0.03, "all methods but CCSD(T) on a cluster and RPBE": {"on_each_member's_sign": {"agree": 2, "disagree": 0}, "on_each_pair's_order": {"agree": 1, "disagree": 0}}, "all methods": {"on_each_member's_sign": {"agree": 2, "disagree": 0}, "on_each_pair's_order": {"agree": 1, "disagree": 0}}, "HSE06-D3(BJ) against r²SCAN+rVV10": {"on_each_member's_sign": {"agree": 2, "disagree": 0}, "on_each_pair's_order": {"agree": 1, "disagree": 0}, "mean_difference": 0.045, "mean_absolute_difference_as_percent_of_the_mean_size": 2.8, "mean_absolute_difference_in_changes_between_members_as_percent_of_their_mean_size": 100.0}, "rev-vdW-DF2 against r²SCAN+rVV10": {"on_each_member's_sign": {"agree": 2, "disagree": 0}, "on_each_pair's_order": {"agree": 1, "disagree": 0}, "mean_difference": -0.075, "mean_absolute_difference_as_percent_of_the_mean_size": 4.7, "mean_absolute_difference_in_changes_between_members_as_percent_of_their_mean_size": 20.0}, "ωB97M-V against r²SCAN+rVV10": {"on_each_member's_sign": {"agree": 2, "disagree": 0}, "on_each_pair's_order": {"agree": 1, "disagree": 0}, "mean_difference": 0.22, "mean_absolute_difference_as_percent_of_the_mean_size": 13.8, "mean_absolute_difference_in_changes_between_members_as_percent_of_their_mean_size": 280.0}, "CCSD(T) on a cluster against r²SCAN+rVV10": {"on_each_member's_sign": {"agree": 2, "disagree": 0}, "on_each_pair's_order": {"agree": 1, "disagree": 0}, "mean_difference": 0.32, "mean_absolute_difference_as_percent_of_the_mean_size": 20.1, "mean_absolute_difference_in_changes_between_members_as_percent_of_their_mean_size": 320.0}, "RPBE against r²SCAN+rVV10": {"on_each_member's_sign": {"agree": 2, "disagree": 0}, "on_each_pair's_order": {"agree": 1, "disagree": 0}, "mean_difference": 0.185, "mean_absolute_difference_as_percent_of_the_mean_size": 11.6, "mean_absolute_difference_in_changes_between_members_as_percent_of_their_mean_size": 180.0}}}, {"quantity": "the saddle's energy from the gas, in eV", "methods_and_checks": ["Plane-wave PAW DFT on slabs in the DFT code, with no zero-point terms. A learned potential proposed the structures, r²SCAN+rVV10 converged them, and any other method is a single point on those. Where 17 saddles from the same search were set against experiments, mostly for small molecules on silicon and metals, r²SCAN+rVV10's energy from the gas was off by 0.38 eV on average (70% of their mean size), and too low in 16. Against seven measured activation energies of eliminations from silanes, halodisilanes and germanes in the gas, r²SCAN+rVV10 with zero-point terms was off by 0.18 eV on average (8%), and missed our mark on the changes between like reactions (0.28 eV off, or about 100% of their mean size). On those molecules ωB97M-V (7%) and CCSD(T) (5%) met our marks. The highest step of one atom's removal didn't predict the measured activation energies of eight whole etches of Si and SiO₂, and missed our mark. Three of those, all by halogens or their atoms, had a stage for which no path to a stable product was found, and the other five were off by 0.8 eV on average (about 80%). RPBE has no dispersion term, so can put a state that dispersion binds, as it does a large adsorbed molecule, far too high. The methods' agreement is therefore also counted without it. A value “on a cluster” is a hybrid's on the slab, corrected to the named method on a cluster that is cut from it, and so isn't independent of that hybrid's."], "members": [{"member": "H₂O", "note": "Its own record lists a doubt.", "r²SCAN+rVV10": 0.96, "CCSD(T) on a cluster": 1.38, "HSE06-D3(BJ)": 1.1, "rev-vdW-DF2": 0.99, "RPBE": 1.85, "ωB97M-V": 1.23}, {"member": "none", "note": "Its own record lists a doubt.", "r²SCAN+rVV10": 1.32, "CCSD(T) on a cluster": 1.57, "HSE06-D3(BJ)": 1.36, "rev-vdW-DF2": 1.29, "RPBE": 1.71, "ωB97M-V": 1.45}], "agreement": {"margin": 0.03, "all methods but CCSD(T) on a cluster and RPBE": {"on_each_member's_sign": {"agree": 2, "disagree": 0}, "on_each_pair's_order": {"agree": 1, "disagree": 0}}, "all methods": {"on_each_member's_sign": {"agree": 2, "disagree": 0}, "on_each_pair's_order": {"agree": 0, "disagree": 1}}, "HSE06-D3(BJ) against r²SCAN+rVV10": {"on_each_member's_sign": {"agree": 2, "disagree": 0}, "on_each_pair's_order": {"agree": 1, "disagree": 0}, "mean_difference": 0.09, "mean_absolute_difference_as_percent_of_the_mean_size": 7.9, "mean_absolute_difference_in_changes_between_members_as_percent_of_their_mean_size": 27.8}, "rev-vdW-DF2 against r²SCAN+rVV10": {"on_each_member's_sign": {"agree": 2, "disagree": 0}, "on_each_pair's_order": {"agree": 1, "disagree": 0}, "mean_difference": 0.0, "mean_absolute_difference_as_percent_of_the_mean_size": 2.6, "mean_absolute_difference_in_changes_between_members_as_percent_of_their_mean_size": 16.7}, "ωB97M-V against r²SCAN+rVV10": {"on_each_member's_sign": {"agree": 2, "disagree": 0}, "on_each_pair's_order": {"agree": 1, "disagree": 0}, "mean_difference": 0.2, "mean_absolute_difference_as_percent_of_the_mean_size": 17.5, "mean_absolute_difference_in_changes_between_members_as_percent_of_their_mean_size": 38.9}, "CCSD(T) on a cluster against r²SCAN+rVV10": {"on_each_member's_sign": {"agree": 2, "disagree": 0}, "on_each_pair's_order": {"agree": 1, "disagree": 0}, "mean_difference": 0.335, "mean_absolute_difference_as_percent_of_the_mean_size": 29.4, "mean_absolute_difference_in_changes_between_members_as_percent_of_their_mean_size": 47.2}, "RPBE against r²SCAN+rVV10": {"on_each_member's_sign": {"agree": 2, "disagree": 0}, "on_each_pair's_order": {"agree": 0, "disagree": 1}, "mean_difference": 0.64, "mean_absolute_difference_as_percent_of_the_mean_size": 56.1, "mean_absolute_difference_in_changes_between_members_as_percent_of_their_mean_size": 138.9}}}, {"quantity": "the adsorption energy, in eV", "methods_and_checks": ["Plane-wave PAW DFT on slabs in the DFT code, with no zero-point terms. A learned potential proposed the structures, r²SCAN+rVV10 converged them, and any other method is a single point on those. Where 17 saddles from the same search were set against experiments, mostly for small molecules on silicon and metals, r²SCAN+rVV10's energy from the gas was off by 0.38 eV on average (70% of their mean size), and too low in 16. Against seven measured activation energies of eliminations from silanes, halodisilanes and germanes in the gas, r²SCAN+rVV10 with zero-point terms was off by 0.18 eV on average (8%), and missed our mark on the changes between like reactions (0.28 eV off, or about 100% of their mean size). On those molecules ωB97M-V (7%) and CCSD(T) (5%) met our marks. The highest step of one atom's removal didn't predict the measured activation energies of eight whole etches of Si and SiO₂, and missed our mark. Three of those, all by halogens or their atoms, had a stage for which no path to a stable product was found, and the other five were off by 0.8 eV on average (about 80%). RPBE has no dispersion term, so can put a state that dispersion binds, as it does a large adsorbed molecule, far too high. The methods' agreement is therefore also counted without it. A value “on a cluster” is a hybrid's on the slab, corrected to the named method on a cluster that is cut from it, and so isn't independent of that hybrid's."], "members": [{"member": "H₂O", "note": "Its own record lists a doubt.", "r²SCAN+rVV10": -0.66, "CCSD(T) on a cluster": -0.63, "HSE06-D3(BJ)": -0.59, "rev-vdW-DF2": -0.56, "RPBE": 0.13, "ωB97M-V": -0.68}, {"member": "none", "note": "Its own record lists a doubt.", "r²SCAN+rVV10": -0.25, "CCSD(T) on a cluster": -0.24, "HSE06-D3(BJ)": -0.22, "rev-vdW-DF2": -0.21, "RPBE": 0.11, "ωB97M-V": -0.26}], "agreement": {"margin": 0.03, "all methods but CCSD(T) on a cluster and RPBE": {"on_each_member's_sign": {"agree": 2, "disagree": 0}, "on_each_pair's_order": {"agree": 1, "disagree": 0}}, "all methods": {"on_each_member's_sign": {"agree": 0, "disagree": 2}, "on_each_pair's_order": {"agree": 0, "disagree": 0, "too_close_to_tell": 1}}, "HSE06-D3(BJ) against r²SCAN+rVV10": {"on_each_member's_sign": {"agree": 2, "disagree": 0}, "on_each_pair's_order": {"agree": 1, "disagree": 0}, "mean_difference": 0.05, "mean_absolute_difference_as_percent_of_the_mean_size": 11.0, "mean_absolute_difference_in_changes_between_members_as_percent_of_their_mean_size": 9.8}, "rev-vdW-DF2 against r²SCAN+rVV10": {"on_each_member's_sign": {"agree": 2, "disagree": 0}, "on_each_pair's_order": {"agree": 1, "disagree": 0}, "mean_difference": 0.07, "mean_absolute_difference_as_percent_of_the_mean_size": 15.4, "mean_absolute_difference_in_changes_between_members_as_percent_of_their_mean_size": 14.6}, "ωB97M-V against r²SCAN+rVV10": {"on_each_member's_sign": {"agree": 2, "disagree": 0}, "on_each_pair's_order": {"agree": 1, "disagree": 0}, "mean_difference": -0.015, "mean_absolute_difference_as_percent_of_the_mean_size": 3.3, "mean_absolute_difference_in_changes_between_members_as_percent_of_their_mean_size": 2.4}, "CCSD(T) on a cluster against r²SCAN+rVV10": {"on_each_member's_sign": {"agree": 2, "disagree": 0}, "on_each_pair's_order": {"agree": 1, "disagree": 0}, "mean_difference": 0.02, "mean_absolute_difference_as_percent_of_the_mean_size": 4.4, "mean_absolute_difference_in_changes_between_members_as_percent_of_their_mean_size": 4.9}, "RPBE against r²SCAN+rVV10": {"on_each_member's_sign": {"agree": 0, "disagree": 2}, "on_each_pair's_order": {"agree": 0, "disagree": 0, "too_close_to_tell": 1}, "mean_difference": 0.575, "mean_absolute_difference_as_percent_of_the_mean_size": 126.4, "mean_absolute_difference_in_changes_between_members_as_percent_of_their_mean_size": 104.9}}}, {"quantity": "the reaction energy, in eV", "methods_and_checks": ["Plane-wave PAW DFT on slabs in the DFT code, with no zero-point terms. A learned potential proposed the structures, r²SCAN+rVV10 converged them, and any other method is a single point on those. Where 17 saddles from the same search were set against experiments, mostly for small molecules on silicon and metals, r²SCAN+rVV10's energy from the gas was off by 0.38 eV on average (70% of their mean size), and too low in 16. Against seven measured activation energies of eliminations from silanes, halodisilanes and germanes in the gas, r²SCAN+rVV10 with zero-point terms was off by 0.18 eV on average (8%), and missed our mark on the changes between like reactions (0.28 eV off, or about 100% of their mean size). On those molecules ωB97M-V (7%) and CCSD(T) (5%) met our marks. The highest step of one atom's removal didn't predict the measured activation energies of eight whole etches of Si and SiO₂, and missed our mark. Three of those, all by halogens or their atoms, had a stage for which no path to a stable product was found, and the other five were off by 0.8 eV on average (about 80%). RPBE has no dispersion term, so can put a state that dispersion binds, as it does a large adsorbed molecule, far too high. The methods' agreement is therefore also counted without it. A value “on a cluster” is a hybrid's on the slab, corrected to the named method on a cluster that is cut from it, and so isn't independent of that hybrid's. A relay comes back unchanged, so it can't change this energy. Any differences here only show which forms of the surface and the product each case's search found."], "members": [{"member": "H₂O", "note": "Its own record lists a doubt. It's to the lowest product found. The path's own is -0.06 eV in r²SCAN+rVV10. ", "r²SCAN+rVV10": -0.14, "CCSD(T) on a cluster": -0.1, "HSE06-D3(BJ)": 0.0, "rev-vdW-DF2": -0.09, "RPBE": 0.36, "ωB97M-V": -0.2}, {"member": "none", "note": "Its own record lists a doubt. It's to the lowest product found. The path's own is -0.06 eV in r²SCAN+rVV10. ", "r²SCAN+rVV10": -0.14, "CCSD(T) on a cluster": -0.1, "HSE06-D3(BJ)": 0.01, "rev-vdW-DF2": -0.09, "RPBE": 0.36, "ωB97M-V": -0.2}], "agreement": {"margin": 0.03, "all methods but CCSD(T) on a cluster and RPBE": {"on_each_member's_sign": {"agree": 0, "disagree": 0, "too_close_to_tell": 2}, "on_each_pair's_order": {"agree": 0, "disagree": 0, "too_close_to_tell": 1}}, "all methods": {"on_each_member's_sign": {"agree": 0, "disagree": 2}, "on_each_pair's_order": {"agree": 0, "disagree": 0, "too_close_to_tell": 1}}, "HSE06-D3(BJ) against r²SCAN+rVV10": {"on_each_member's_sign": {"agree": 0, "disagree": 0, "too_close_to_tell": 2}, "on_each_pair's_order": {"agree": 0, "disagree": 0, "too_close_to_tell": 1}, "mean_difference": 0.145, "mean_absolute_difference_as_percent_of_the_mean_size": 103.6, "mean_absolute_difference_in_changes_between_members_as_percent_of_their_mean_size": null}, "rev-vdW-DF2 against r²SCAN+rVV10": {"on_each_member's_sign": {"agree": 2, "disagree": 0}, "on_each_pair's_order": {"agree": 0, "disagree": 0, "too_close_to_tell": 1}, "mean_difference": 0.05, "mean_absolute_difference_as_percent_of_the_mean_size": 35.7, "mean_absolute_difference_in_changes_between_members_as_percent_of_their_mean_size": null}, "ωB97M-V against r²SCAN+rVV10": {"on_each_member's_sign": {"agree": 2, "disagree": 0}, "on_each_pair's_order": {"agree": 0, "disagree": 0, "too_close_to_tell": 1}, "mean_difference": -0.06, "mean_absolute_difference_as_percent_of_the_mean_size": 42.9, "mean_absolute_difference_in_changes_between_members_as_percent_of_their_mean_size": null}, "CCSD(T) on a cluster against r²SCAN+rVV10": {"on_each_member's_sign": {"agree": 2, "disagree": 0}, "on_each_pair's_order": {"agree": 0, "disagree": 0, "too_close_to_tell": 1}, "mean_difference": 0.04, "mean_absolute_difference_as_percent_of_the_mean_size": 28.6, "mean_absolute_difference_in_changes_between_members_as_percent_of_their_mean_size": null}, "RPBE against r²SCAN+rVV10": {"on_each_member's_sign": {"agree": 0, "disagree": 2}, "on_each_pair's_order": {"agree": 0, "disagree": 0, "too_close_to_tell": 1}, "mean_difference": 0.5, "mean_absolute_difference_as_percent_of_the_mean_size": 357.1, "mean_absolute_difference_in_changes_between_members_as_percent_of_their_mean_size": null}}}]}